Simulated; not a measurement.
{"formula": "Na3Ca2WO6", "space_group": "C2/m", "property": "a calculation that gave no result", "of": {"calculation": "magnetocrystalline anisotropy", "settings": {"functional": "r2SCAN", "self-consistent": false}}, "method": {"name": "magnetocrystalline anisotropy, for the crystal as relaxed in r²SCAN+U (U = 3 eV on W)", "program": "dft"}, "notes": ["The remaining notes are on the crystal's structure and ground state.", "The gap in r²SCAN+U may be too narrow, but a U on Mo or W can also open a gap in a crystal that is really a metal.", "The magnetic orders were compared without spin–orbit coupling, which is strong on W, and can change which is lowest.", "r²SCAN+U can choose the wrong magnetic order, or give one to a crystal that really has none.", "A U can give moments to a compound with one d electron that really has none, as it does the metal SrVO₃, and VO₂, whose ions really pair."], "caution": "The crystal's structure or ground state is in some doubt; see the notes after the results.", "structure": {"cell": {"a": 5.706, "b": 9.881, "c": 5.731, "beta": 109.54}, "sites": [["Na", "2a", 0, 0, 0], ["Na", "4g", 0, 0.3327, 0], ["Ca", "4h", 0, 0.17, 0.5], ["W", "2d", 0, 0.5, 0.5], ["O", "4i", 0.2864, 0, 0.6999], ["O", "8j", 0.2221, 0.3519, 0.7169]], "relaxed_in": "r²SCAN+U (U = 3 eV on W)", "starting_structure": "a calculated one, made by putting other elements into a structure from the Materials Project or the Crystallography Open Database and relaxing it with the learned potential PET-OMat"}, "ground_state": {"method": "r²SCAN+U", "program": "dft", "energy_above_hull_meV_per_atom": 30, "magnetic_order": "antiferromagnetic"}, "notes_on_the_results": {"notes": ["The anisotropy is not settled, since second variation couldn't be solved, and self-consistent runs alone aren't made for an order of so low a symmetry. The finest k-mesh has 54 points, with a smearing of 0.05 eV.", "The remaining notes are on the crystal's structure and ground state.", "The lowest calculated mixture of competing phases rests on the fitted energy of W, with which that metal's compounds are usually off by 0.1 eV for each of its atoms, and seldom by over 0.3. Alloys and other metal-rich compounds of W are left out in r²SCAN+U, and one of them might lower the mixture."]}, "run_times": {"this_calculation": ["r²SCAN single point with force-theorem magnetic anisotropy, stopped by an error (24 atoms, 32 k-points, spin-polarised): 58 s on 16 vCPUs (Intel Xeon).", "r²SCAN single point (24 atoms, 32 k-points, spin-polarised): 39 s on 4 vCPUs (Intel Xeon).", "r²SCAN single point (24 atoms, 54 k-points, spin-polarised): 40 s on 16 vCPUs (AMD EPYC).", "pymatgen, Ewald sums of magnetic dipoles: 1 s on 4 vCPUs (AMD EPYC).", "Together these used 29 vCPU-minutes."]}}